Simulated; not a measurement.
{"formula": "CsBi5S8", "space_group": "C2/m", "property": "relaxed structure and formation energy", "method": {"name": "r²SCAN+rVV10", "program": "dft"}, "notes": ["A learned potential took the relaxation's first steps, and DFT finished it. No distortion of lower symmetry was looked for, except any that an order of spins or orbitals brings, so the crystal may be unstable against one.", "The values with spin–orbit coupling rest on a further run, with no atom moved. All the others leave it out. In our tests on four compounds of Pb, formation energies lay 0.12 eV per atom below measured enthalpies on average without the coupling, and 0.03 below with it.", "The hull is built from a list of measured and predicted phases of these elements, in the same method. Most of those were relaxed by a learned potential and then loosely by DFT, which in a few left the potential's cell as it was.", "Without spin–orbit coupling, which lowers free atoms of Tl, Pb, Bi and Po, the cohesive energy is too high.", "A label such as Bi1 counts that element's sites, in the structure's order.", "The formation energy is relative to bcc Cs, rhombohedral Bi and orthorhombic S₈.", "Our list of phases has no other structure of this formula, so none was compared.", "Without spin–orbit coupling, the gap in r²SCAN+rVV10 of a compound of Pb, Bi or Po can be far wider than the real one, as it is in PbTe and Bi₂Te₃.", "With spin–orbit coupling a gap in r²SCAN+rVV10 is usually too narrow, so it needn't be nearer the real one than the gap without."], "values": {"formation_energy_eV_per_atom": -0.581, "energy_above_hull_meV_per_atom": 27, "cohesive_energy_eV_per_atom": 3.3, "band_gap_eV": 1.27, "gap_is_direct": false, "least_direct_gap_eV": 1.4, "density_g_per_cm3": 5.94, "volume_Å3_per_atom": 28.64, "magnetic_order": "none", "formation_energy_with_spin_orbit_eV_per_atom": -0.462, "band_gap_with_spin_orbit_eV": 0.82, "least_direct_gap_with_spin_orbit_eV": 0.93, "dimensions_of_bonding": 3, "is_polar": false, "nearest_neighbours_Å": {"Bi–S": 2.74, "Cs–S": 3.72}, "neighbours": {"Cs": "10 S (4 at 3.72, 4 at 3.98 and 2 at 4.04 Å) and 2 Cs at 4.04 Å", "Bi1 and Bi3": "6 S at 2.74 to 2.92 Å [BiS₆ octahedron, angles 82 to 95°]", "Bi2": "6 S at 2.74 to 2.98 Å [BiS₆ octahedron, angles 80 to 102°]", "S1": "4 Bi (2 at 2.79, 1 at 2.83 and 1 at 2.89 Å) and 1 Cs at 4.04 Å", "S2": "5 Bi (1 at 2.77, 2 at 2.92 and 2 at 2.98 Å)", "S3 and S4": "3 Bi at 2.74 to 2.84 Å and 2 Cs at 3.72 to 3.98 Å"}, "shortest_distances_of_other_pairs_Å": {"Bi–Bi": 3.75}, "lowest_mixture_of_other_formulas": [{"formula": "CsBi3S5", "space_group": "Pnma", "share_of_atoms": 0.643, "formation_energy_eV_per_atom": -0.694, "structure_is_from": "the Materials Project"}, {"formula": "Bi2S3", "space_group": "Pnma", "share_of_atoms": 0.357, "formation_energy_eV_per_atom": -0.454, "structure_is_from": "the Materials Project"}], "energy_above_that_mixture_meV_per_atom": 27}, "structure": {"cell": {"a": 20.573, "b": 4.043, "c": 9.906, "beta": 103.3}, "sites": [["Cs", "2a", 0, 0, 0], ["Bi", "2d", 0, 0.5, 0.5], ["Bi", "4i", 0.1563, 0, 0.4543], ["Bi", "4i", 0.2022, 0, 0.8431], ["S", "4i", 0.0751, 0, 0.657], ["S", "4i", 0.2698, 0, 0.3484], ["S", "4i", 0.3338, 0, 0.0015], ["S", "4i", 0.417, 0, 0.6932]], "relaxed_in": "r²SCAN+rVV10", "before_relaxation": {"source": "a calculated one from the Alexandria database", "space_group": "C2/m", "cell": {"a": 21.01, "b": 4.088, "c": 10.177, "beta": 104.55}, "sites": [["Cs", "2a", 0, 0, 0], ["Bi", "2d", 0, 0.5, 0.5], ["Bi", "4i", 0.1559, 0, 0.4576], ["Bi", "4i", 0.2051, 0, 0.8393], ["S", "4i", 0.0779, 0, 0.6496], ["S", "4i", 0.2691, 0, 0.3503], ["S", "4i", 0.332, 0, 0.0117], ["S", "4i", 0.4191, 0, 0.6881]]}}, "notes_on_the_results": {"notes": ["Through its 6 S, Bi1 shares edges with 6 Bi, and corners with 4 Bi (Bi–S–Bi 132°). Through its 6 S, Bi2 shares a face with 1 Bi, edges with 6 Bi, and corners with 4 Bi (Bi–S–Bi 124 to 139°). Through its 6 S, Bi3 shares a face with 1 Bi, edges with 4 Bi, and corners with 6 Bi (Bi–S–Bi 124 to 139°). That count leaves out Cs.", "No moments survive from a start with parallel spins.", "The band gap is indirect, from a point near k = (1, 0.31, 0) to Γ. The least direct gap lies at Γ. Here k is in the reciprocal axes of the conventional cell."], "on_the_method": {"known_error": "On compounds with a large volume per atom in our tests, it missed measured formation enthalpies by 0.06 eV per atom and volumes by 1.7% on average. Its competing phases and elements may have used any of our builds. Put on one zero, their energies agreed within 0.13 meV per atom in nine of ten, but about one magnetic run in fifty ended in another state."}}, "run_times": {"relaxation_and_ground_state": ["The learned potential PET-MAD, first guess at the structure, which DFT may not use (14 atoms): 13 s on 4 vCPUs (AMD EPYC).", "r²SCAN+rVV10 single point, 3 runs (14 atoms): from 9 s (24 k-points, spin-polarised) to 20 s (108 k-points) on 4 vCPUs (Intel Xeon 6975P-C), summing to 38 s.", "r²SCAN+rVV10 relaxation (14 atoms, 24 k-points, 7 steps): 14 s on 4 vCPUs (Intel Xeon 6975P-C).", "r²SCAN+rVV10 single point with band energies (14 atoms, 24 k-points, bands at 63 k-points): 14 s on 16 vCPUs (AMD EPYC).", "r²SCAN+rVV10 single point with band energies (14 atoms, 24 k-points, bands at 30 k-points): 12 s on 4 vCPUs (AMD EPYC 9R45).", "r²SCAN+rVV10+SOC single point with band energies, 2 runs (14 atoms, 25 k-points): 9 s (bands at 12 k-points) and 23 s (with a search for the band edges over many further k-points) on 16 vCPUs (AMD EPYC).", "Together these used 17 vCPU-minutes."]}}